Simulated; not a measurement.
{"formula": "La2RuInC", "space_group": "P4/mmm", "property": "relaxed structure and formation energy", "method": {"name": "r²SCAN", "program": "dft", "known_error": "On alloys and other crystals with few anions or none in our tests, it missed measured formation enthalpies by 0.05 eV per atom and volumes by 1.5% on average. Its competing phases and elements may have used any of our builds. Put on one zero, their energies agreed within 0.13 meV per atom in nine of ten, but about one magnetic run in fifty ended in another state."}, "notes": ["A learned potential took the relaxation's first steps, and DFT finished it. No distortion of lower symmetry was looked for, except any that an order of spins or orbitals brings, so the crystal may be unstable against one.", "The hull is built from a list of measured and predicted phases of these elements, in the same method. Most of those were relaxed by a learned potential and then loosely by DFT, which in a few left the potential's cell as it was.", "In our tests the cohesive energies of 22 transition metals missed by 0.4 eV per atom on average, and a compound carries its elements' errors in proportion.", "The states at the Fermi level are averaged over about 0.1 eV.", "Our list of phases has no other structure of this formula, so none was compared."], "structure": {"cell": {"a": 5.435, "c": 3.933}, "sites": [["La", "2e", 0, 0.5, 0.5], ["Ru", "1a", 0, 0, 0], ["In", "1c", 0.5, 0.5, 0], ["C", "1b", 0, 0, 0.5]], "relaxed_in": "r²SCAN", "before_relaxation": {"source": "a calculated one from the Alexandria database", "space_group": "P4/mmm", "cell": {"a": 5.423, "c": 3.959}, "sites": [["La", "2e", 0, 0.5, 0.5], ["Ru", "1a", 0, 0, 0], ["In", "1c", 0.5, 0.5, 0], ["C", "1b", 0, 0, 0.5]]}}, "values": {"formation_energy_eV_per_atom": -0.393, "energy_above_hull_meV_per_atom": 83, "cohesive_energy_eV_per_atom": 5.23, "band_gap_eV": 0.0, "states_at_fermi_level_per_eV_per_atom": 0.49, "unenhanced_sommerfeld_coefficient_mJ_per_K2_per_mol_of_atoms": 1.17, "density_g_per_cm3": 7.23, "volume_Å3_per_atom": 23.23, "magnetic_order": "none", "dimensions_of_bonding": 3, "is_polar": false, "nearest_neighbours_Å": {"Ru–C": 1.97, "La–C": 2.72, "La–In": 3.35}, "neighbours": {"La": "2 C at 2.72 Å (180° apart), 4 Ru at 3.35 Å, 4 In at 3.35 Å and 6 La (4 at 3.84 and 2 at 3.93 Å)", "Ru": "2 C at 1.97 Å (180° apart) and 8 La at 3.35 Å", "In": "8 La at 3.35 Å", "C": "2 Ru at 1.97 Å (180° apart) and 4 La at 2.72 Å [CRu₂La₄ octahedron]"}, "shortest_distances_of_other_pairs_Å": {"Ru–In": 3.84, "Ru–Ru": 3.93, "In–In": 3.93}, "lowest_mixture_of_other_formulas": [{"formula": "La7Ru4C9", "space_group": "C2/m", "share_of_atoms": 0.444, "formation_energy_eV_per_atom": -0.371, "structure_is_by_analogy": true}, {"formula": "La8Ru3In7", "space_group": "Pmma", "share_of_atoms": 0.291, "formation_energy_eV_per_atom": -0.582, "structure_is_by_analogy": true}, {"formula": "La3Ru2In3", "space_group": "C2/m", "share_of_atoms": 0.137, "formation_energy_eV_per_atom": -0.547, "structure_is_by_analogy": true}, {"formula": "La9Ru4In5", "space_group": "I4/mmm", "share_of_atoms": 0.127, "formation_energy_eV_per_atom": -0.525, "structure_is_from": "OQMD"}], "energy_above_that_mixture_meV_per_atom": 83}, "notes_on_the_results": {"notes": ["The formation energy is relative to double hcp La, hcp Ru, tetragonal In and graphite.", "No lower state came from starting with parallel or opposed spins."]}, "run_times": {"relaxation_and_ground_state": ["The learned potential PET-MAD, first guess at the structure, which DFT may not use (5 atoms): 15 s on 4 vCPUs (AMD EPYC).", "r²SCAN single point, 12 runs: from 8 s (5 atoms, 72 k-points, spin-polarised) to 42 s (10 atoms, 160 k-points, spin-polarised, light settings) on 4 vCPUs, summing to 3.5 min.", "r²SCAN relaxation, 2 runs (5 atoms): 10 s (320 k-points, 4 steps) and 23 s (784 k-points, 3 steps) on 4 vCPUs.", "r²SCAN single point with band energies (5 atoms, 350 k-points, bands at 194 k-points): 26 s on 4 vCPUs (Intel Xeon).", "Together these used 19 vCPU-minutes."]}}